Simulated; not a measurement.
{"formula": "Rb3Y3SnSe8", "space_group": "R-3m", "property": "Mössbauer parameters", "of": {"nucleus": "119Sn"}, "method": {"name": "r²SCAN+rVV10", "program": "dft", "known_error": "In our tests its isomer shifts missed 27 measured ones by 0.12 mm/s on average, and its splittings were typically a quarter off, and too large for tin(II)."}, "notes": ["The parameters are for atoms at rest. Velocities are for the γ ray of 23.87 keV. The splitting has the sign of eQVzz, for the excited level's tabulated quadrupole moment Q of −132 mb (Stone, IAEA, INDC(NDS)-0833, 2021).", "The isomer shift is against CaSnO₃ or SnO₂, from the density at the nucleus by a straight line that is fitted to the measured shifts of 27 sites. How well it ranks similar crystals hasn't been tested.", "Spin–orbit coupling is left out, which can move the gradients at and beside Sn. In our tests it moved some heavy elements' by next to nothing, and Bi's in Bi₂Se₃ by over half.", "The remaining notes are on the crystal's structure and ground state.", "With spin–orbit coupling a gap in r²SCAN+rVV10 is usually too narrow, so it needn't be nearer the real one than the gap without."], "caution": "The crystal's structure or ground state is in some doubt; see the notes after the results.", "values": {"sites": {"Sn": {"isomer_shift_mm_per_s": 1.38, "quadrupole_splitting_mm_per_s": 0.13, "Vzz_1e21_V_per_m2": -1.51, "asymmetry": 0, "Vzz_axis": "along c"}}}, "structure": {"cell": {"a": 8.233, "c": 24.199}, "sites": [["Rb", "9d", 0.5, 0, 0.5], ["Y", "9e", 0.5, 0, 0], ["Sn", "3a", 0, 0, 0], ["Se", "6c", 0, 0, 0.268], ["Se", "18h", 0.1599, 0.8401, 0.064]], "relaxed_in": "r²SCAN+rVV10", "starting_structure": "a calculated one from the Alexandria database"}, "ground_state": {"method": "r²SCAN+rVV10", "program": "dft", "energy_above_hull_meV_per_atom": 32, "magnetic_order": "none"}, "notes_on_the_results": {"notes": ["By Löwdin's projections, Sn's valence shell holds 1.25 s and 2.01 p electrons, of which the p orbital along the axis of Vzz holds 0.69 electrons, and the two across it 0.66 each on average. These counts move charge from anions to cations, so they compare only between sites with like neighbours, and to about 0.03 electron. In our tests an imbalance of under 0.2 electron followed the gradient poorly. In a few test crystals an s electron was worth about +3.6 mm/s of shift, and a p electron −0.4.", "The remaining notes are on the crystal's structure and ground state.", "In r²SCAN+rVV10, a gap as narrow as this crystal's is often half the real one, or less."]}, "run_times": {"this_property": ["r²SCAN+rVV10 single point with electric field gradients (15 atoms, 108 k-points): 51 s on 4 vCPUs (Intel Xeon).", "r²SCAN+rVV10 single point (15 atoms, 108 k-points): 71 s on 4 vCPUs (Intel Xeon).", "Together these used 8.1 vCPU-minutes."]}}